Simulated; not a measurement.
{"formula": "YMgPd", "space_group": "P-62m", "property": "orbital make-up of the electronic states", "method": {"name": "r²SCAN, with Löwdin's projections of the states", "program": "our DFT code", "known_error": "In our tests on 61 crystals, our DFT code and VASP agreed within 0.05 eV on a centre and 1 point on a share nine times in ten, but another choice of orbitals often changes a share by 10 to 60% of itself, and typically moves a centre by 0.1 eV, or by 0.3 for an early metal's d and 0.7 for a metal's p."}, "notes": ["Our DFT code projects the states on free atoms' orbitals, made orthogonal by Löwdin's method, and our own script averages over energy, so counts and shares are approximate.", "A shell's centre is the mean energy of the middle 80% of its filled states, over all its element's atoms, and its marks are the means around their 10% and 90% points. Its count includes its share of the bonds, so a formally empty shell has one too.", "Energies are from the Fermi level, and states are counted down to −12 eV, or −17 for Y 4d. A shell may have gaps between its marks, so its centre is a mean and needn't be a level. Weight in a distant band can pull a mark far out, and the centre too.", "Densities of states are of both spins, and are converged to about 5%, except beside narrow peaks and in dips. Those at the Fermi level are averaged over about 0.1 eV, so beside a steep edge they take in its tail.", "The rest of the states lies in shells that aren't named, such as most elements' outer s, or in no orbital, as between the atoms. Most metals' empty p shells aren't projected on, so their neighbours' counts and shares take in part of that weight.", "The d shell of Y is wide enough to take in part of the neighbours' states, so its weight in the filled states and at the Fermi level can be too high."], "values": {"filled_shells": {"Y 4d": {"electrons_per_atom": 2.1, "centre_eV": -2.04, "lower_mark_eV": -4.1, "upper_mark_eV": -0.2}, "Pd 4d": {"electrons_per_atom": 9.4, "centre_eV": -3.45, "lower_mark_eV": -4.0, "upper_mark_eV": -2.8}}, "states_at_the_fermi_level_per_eV_per_atom": 0.83, "mean_states_per_eV_per_atom_in_ranges_from_the_fermi_level": {"−1.5 to 0 eV": 0.45, "−0.3 to 0 eV": 0.62, "0 to 0.3 eV": 0.84, "0 to 1.5 eV": 0.68}, "shares_at_the_fermi_level_percent": {"Y 4d": 57, "Pd 4d": 6, "the rest": 37}, "states_at_the_fermi_level_per_eV_per_atom_of_its_element": {"Y 4d": 1.41, "Pd 4d": 0.15}}, "structure": {"cell": {"a": 7.452, "c": 4.053}, "sites": [["Y", "3f", 0.4122, 0, 0], ["Mg", "3g", 0.7564, 0, 0.5], ["Pd", "1a", 0, 0, 0], ["Pd", "2d", "1/3", "2/3", 0.5]], "relaxed_in": "r²SCAN", "starting_structure": "a calculated one from the Materials Project"}, "ground_state": {"method": "r²SCAN", "program": "our DFT code", "energy_above_hull_meV_per_atom": 0, "magnetic_order": "none"}, "notes_on_the_results": {"notes": ["Within 1.5 eV of the Fermi level the density of states, per eV and atom and averaged over about 0.1 eV, is highest (0.88) at +0.60 eV. Within 1.5 eV of the Fermi level it is lowest (0.23) at −0.85 eV."]}, "run_times": {"this_property": ["Our DFT code, r²SCAN single point with density of states (9 atoms, 324 k-points, 1,600-point k-mesh for the density of states): 16 s on 16 vCPUs (AMD EPYC)."]}}